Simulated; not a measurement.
{"formula": "K3NaTh2O6", "space_group": "C2/c", "property": "point defect", "of": {"defect": "interstitial O"}, "method": {"name": "HSE06 supercell at one k-point, with the atoms held where r²SCAN left them after a search in PBEsol, and corrected for its size", "program": "VASP 6.6.1, with our DFT code for the band gap and the permittivities, and pydefect 0.10.1 for the correction"}, "notes": ["Charges from 0 to −2 were calculated, in a supercell of 72 atoms whose images lie 10.9 Å apart. There, at one mean-value k-point, away from Γ, VASP relaxed nine defect structures with PBEsol, and then, with r²SCAN, the best at each charge that the defect held. A relaxation stops, often at its first step in the second functional, once it is predicted to gain under 4 meV more in the first or 8 meV in the second, and that gain is counted. One that runs out of steps may have up to 50 meV left. The size correction (after Kumagai and Oba) uses a static permittivity of 8.9 to 14.8 by axis.", "Only its likeliest places were calculated, so a lower one may have been missed. Only the nearest neighbours are listed, so longer bonds may be left out.", "The remaining notes are on the crystal's structure and ground state.", "The gap in r²SCAN is typically 20 to 30% too narrow, by our tests.", "With spin–orbit coupling a gap in r²SCAN is usually too narrow, so it needn't be nearer the real one than the gap without."], "caution": "Some of these results are doubtful; see the notes after them.", "values": {"host_band_gap_eV": 5.26, "stable_charges": [0, -2], "further_charges_may_be_stable": true, "transition_levels": [{"charges": "0/-2", "above_valence_band_eV": 3.2, "below_conduction_band_eV": 2.07}]}, "structure": {"cell": {"a": 6.292, "b": 10.904, "c": 12.613, "beta": 99.54}, "sites": [["K", "4c", 0.25, 0.25, 0], ["K", "8f", 0.2326, 0.0776, 0.4998], ["Na", "4e", 0, 0.9164, 0.25], ["Th", "4e", 0, 0.2506, 0.25], ["Th", "4e", 0, 0.5833, 0.25], ["O", "8f", 0.0991, 0.4166, 0.1517], ["O", "8f", 0.151, 0.2671, 0.6521], ["O", "8f", 0.1503, 0.0995, 0.1527]], "relaxed_in": "r²SCAN", "starting_structure": "a measured one from the Crystallography Open Database"}, "ground_state": {"method": "r²SCAN", "program": "our DFT code", "energy_above_hull_meV_per_atom": 3, "magnetic_order": "none"}, "notes_on_the_results": {"notes": ["VASP then ran HSE06 on three of the defect's structures and on the perfect cell, with the atoms held. Those are the states that were stable in r²SCAN or might become so, and the hybrid hasn't tested any other charge. The valence-band top is the perfect cell's highest level, moved by r²SCAN's step from its k-point to the true top, and the gap of 5.3 eV is HSE06's by our DFT code. These values leave out spin–orbit coupling, which narrows the ground state's gap by 0.22 eV.", "As the Fermi level rises through the gap, the defect's charge goes from 0 to −2. (0/−2) lies 3.20 eV above the valence-band top and 2.07 eV below the conduction-band bottom. It takes more than one electron at once (negative U), and there the charge −1 lies 0.46 eV higher. No positive state was found to be stable in the gap.", "Counting from the valence-band top, the study from r²SCAN's energies, in the same gap, has (0/−2) at 3.11 eV.", "At a charge of −2, it has 1 Th at 2.07 Å and 3 K at 2.42 Å. At a charge of 0, it has 1 O at 1.48 Å, and one O atom has moved 0.8 Å away from it.", "At a charge of 0, HSE06 leaves a force of 1.1 eV/Å, net of any in the perfect cell, on an atom, so that state might gain up to some tenths of an eV by relaxing.", "No run was made at a positive charge, since the search stops where PBEsol shows no level of the defect's own for more holes, so such a state isn't ruled out.", "HSE06 often makes so wide a gap too narrow, by a few tenths of an eV or, in the widest, by over 2 eV, so levels may lie further from one edge or both than is given, and one just inside the true gap may be missed."], "on_the_method": {"known_error": "This sort of defect wasn't checked systematically, but donors' levels deeper than 0.1 eV were 0.3 eV from measured ones on average, and anion vacancies' 0.5 eV."}}, "run_times": {"this_property": ["Our DFT code, r²SCAN single point (24 atoms, 30 k-points): 11 s on 4 vCPUs (AMD EPYC).", "Our DFT code, HSE06 single point with band energies (24 atoms, 12 k-points, bands at 1 k-point): 1.8 min on 16 vCPUs (Intel Xeon).", "Our DFT code, r²SCAN single point with band energies (24 atoms, 50 k-points, bands at 4 k-points): 15 s on 16 vCPUs (Intel Xeon).", "Our DFT code, r²SCAN DFPT Γ-point phonons, permittivity and Born charges with their ground state (24 atoms, 30 k-points, further k-points of its own for the field's response): 64 s on 16 vCPUs (AMD EPYC).", "pydefect, finite-size charge corrections, 8 runs: 2 to 3 s each on 4 vCPUs (AMD EPYC), summing to 19 s.", "Its runs, timed or not, include those on the perfect crystal, and the semilocal search for the defect's structures."]}}